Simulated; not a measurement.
{"formula": "Ca3Au2Zn9", "space_group": "Immm", "property": "optical response and colour of a metal", "method": {"name": "r²SCAN", "program": "dft", "known_error": "In our tests on 21 metals, its reflectance near 633 nm missed the measured one by 4 percentage points in the median, but by 19 to 28 in copper, TiN and AuAl₂, and in an earlier test by 38 in VN."}, "notes": ["The spectrum is that of independent particles, without local fields or spin–orbit coupling. The free electrons' damping isn't calculated, but taken as 0.1 eV. The transitions between bands are smeared by 0.1 eV, and their lifetimes, which would smooth peaks and dips, are left out.", "A reflectance is a flat surface's at normal incidence, and the colour is that of its mirror reflection in daylight. They and ε are means over polarisations. The film is free-standing and has that mean ε, and the sunlight is AM1.5G. The sphere is far smaller than the wavelength, and a value for a range is a mean over photon energy.", "The lowest plasmon is taken as the first energy at which ε₁ rises through zero with an ε₂ under 2, or under 5 if that zero is sharp. The strongest peak of energy loss can lie far higher. Over 8 eV ε₁ often grazes zero, so the plasmon can be many eV wide, and another zero could have counted. Its energy hasn't been tested against measurement."], "structure": {"cell": {"a": 4.356, "b": 8.946, "c": 13.183}, "sites": [["Ca", "2a", 0, 0, 0], ["Ca", "4i", 0, 0, 0.3051], ["Au", "4h", 0, 0.2084, 0.5], ["Zn", "2d", 0.5, 0, 0.5], ["Zn", "8l", 0, 0.2829, 0.1295], ["Zn", "8l", 0, 0.3562, 0.3263]], "relaxed_in": "r²SCAN", "starting_structure": "a calculated one from the Alexandria database"}, "values": {"unscreened_plasma_energy_of_free_electrons_eV": 4.68, "least_unscreened_plasma_energy_over_polarisations_eV": 4.28, "polarisation_of_plasmon_and_onset": "along a", "lowest_plasmon_eV": 11.21, "interband_onset_eV": null, "reflectance_percent": {"450 nm": 64, "550 nm": 67, "633 nm": 70, "650 nm": 71}, "permittivity_at_633_nm": {"ε1": -14, "ε2": 15}, "interband_ε2": {"0.5 eV": 106, "0.75 eV": 64, "1 eV": 45, "1.25 eV": 37, "1.5 eV": 26, "2 eV": 15, "3 eV": 8.6, "5 eV": 4.6}, "plasmonic_quality_−ε1/ε2_at_633_nm": 0.9, "colour_CIELAB": {"L*": 86, "a*": 1, "b*": 3, "C*": 3}, "sunlight_absorbed_by_an_opaque_piece_percent": 27, "daylight_through_a_10_nm_film_percent": 27, "width_of_hyperbolic_range_eV": 0.0, "absorption_of_a_small_sphere_in_water_um2_per_um3": {"400 to 700 nm": 18, "700 to 1350 nm": 3.4}, "mean_interband_ε2_from_800_to_2500_nm": 51}, "ground_state": {"method": "r²SCAN", "program": "dft", "energy_above_hull_meV_per_atom": 46, "magnetic_order": "none"}, "notes_on_the_results": {"notes": ["The free electrons' plasma energy is 4.68 eV (5.3 along a, 4.4 along b and 4.3 along c). The plasmon is given for light polarised along a, where the crystal conducts best. With the transitions between bands, the lowest plasmon lies at 11.21 eV, where that polarisation's ε₁ rises through zero and ε₂, with the free electrons' part, is 0.95.", "For light polarised along a, the ε₂ of the transitions between bands is already over 1 at 0.3 eV, the lowest energy that is looked at, so no onset is given. A clear window, in which it stays under 1 just above the plasmon, is looked for only where the plasmon lies under 5 eV.", "At 633 nm, by axis, ε is −14 + 14i along a, −17 + 15i along b and −9.4 + 16i along c. Depending on the polarisation, it reflects 72% along a, 75% along b and 64% along c, a contrast of 11 points.", "The absorption of a small sphere of it in water has no strong, clear peak between 0.5 and 5 eV, but rises to 98 μm² per μm³ by 5 eV. The sphere's plasmon needs ε₁ near −3.5 and a small ε₂."]}, "run_times": {"this_property": ["r²SCAN single point with independent-particle optics (14 atoms, 288 k-points, 144-point k-mesh for the optics, 180 bands, k·p interpolation between the k-points): 53 s on 16 vCPUs (AMD EPYC)."]}}